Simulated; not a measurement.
{"material": "amorphous Fe₆₁P₂₃Ti₉B₇", "nominal_atomic_percent": {"B": 7.0, "Fe": 61.0, "P": 23.0, "Ti": 9.0}, "how_its_cells_were_made": "The learned potential PET-OMat-S 1.0 cooled 4 melts of about 100 atoms (starting temperature 2400 to 3000 K) at 66 to 81 K/ps, with its pressure corrected to DFT's, to 45% of their starting temperature, and then to 300 K in a few ps. VASP, in r²SCAN at one k-point, with collinear spin from a ferromagnetic start, then relaxed each glass's atoms and volume at 0 K. So fast a quench leaves more disorder than a real glass has, and the composition may really crystallise or unmix.", "cell": "Number 3 of 4. One cell's values scatter about the glass's.", "atoms_in_the_cell": {"B": 7, "Fe": 61, "P": 23, "Ti": 9}, "structure": {"method": "A learned potential's quench, relaxed in r²SCAN by VASP.", "cubic_cell_side_angstrom": 10.542, "positions_angstrom": {"B": [[6.94, 0.83, 3.36], [5.08, 0.14, 6.04], [4.1, 10.42, 7.45], [4.77, 6.17, 9.38], [0.82, 2.94, 2.84], [9.91, 2.04, 2.88], [7.24, 6.71, 0.7]], "Fe": [[6.4, 0.32, 9.96], [5.64, 7.95, 10.09], [4.05, 2.07, 10.11], [0.07, 5.86, 8.74], [6.51, 3.44, 2.83], [0.15, 2.13, 4.92], [1.31, 0.88, 3.29], [6.11, 7.99, 1.94], [9.88, 2.49, 7.74], [1.31, 7.11, 5.08], [6.58, 6.39, 5.3], [7.25, 10.09, 1.72], [3.87, 8.08, 8.37], [9.43, 4.15, 2.97], [10.32, 7.97, 7.18], [5.96, 7.14, 7.63], [1.3, 3.16, 9.59], [8.87, 2.24, 9.88], [8.34, 6.0, 7.31], [3.4, 4.47, 10.47], [7.59, 4.33, 0.71], [5.21, 4.2, 9.01], [7.08, 0.16, 5.49], [7.5, 8.52, 4.07], [2.19, 10.04, 7.93], [1.44, 7.36, 1.5], [1.84, 9.0, 10.28], [10.23, 3.46, 0.89], [1.47, 3.49, 6.78], [2.48, 9.08, 3.79], [7.54, 3.57, 8.18], [2.98, 10.46, 1.39], [3.26, 6.97, 10.47], [9.26, 3.89, 5.87], [4.07, 6.82, 5.58], [2.46, 2.38, 1.44], [0.8, 4.56, 4.54], [6.98, 5.86, 9.39], [3.74, 8.04, 1.95], [1.11, 9.79, 5.69], [5.97, 9.56, 7.78], [3.68, 9.12, 5.93], [7.98, 8.49, 6.63], [9.19, 6.41, 4.99], [6.57, 3.55, 5.67], [2.88, 6.13, 3.4], [8.09, 1.88, 1.72], [9.81, 9.05, 0.73], [2.77, 3.18, 3.87], [7.98, 0.45, 8.15], [5.39, 1.79, 4.59], [10.03, 8.01, 3.07], [4.84, 4.6, 4.19], [5.36, 5.67, 1.02], [1.56, 4.64, 1.84], [9.41, 0.2, 6.14], [4.19, 3.56, 6.37], [7.31, 6.05, 2.8], [4.15, 10.25, 9.51], [8.23, 2.17, 4.26], [5.21, 9.9, 3.68]], "P": [[2.14, 7.94, 7.01], [7.79, 4.64, 4.38], [3.29, 3.14, 8.3], [9.7, 8.69, 5.09], [0.32, 6.08, 3.07], [6.37, 2.6, 10.12], [8.59, 0.12, 10.51], [10.51, 7.94, 9.49], [7.95, 2.05, 6.52], [2.78, 4.94, 5.44], [5.14, 6.79, 3.43], [5.1, 9.7, 0.99], [9.14, 4.47, 9.45], [2.12, 0.82, 9.92], [1.45, 5.64, 10.35], [5.83, 8.6, 5.66], [0.95, 1.18, 6.97], [0.9, 9.5, 2.13], [0.11, 5.51, 6.6], [6.0, 4.97, 7.14], [8.27, 8.03, 1.82], [3.51, 0.94, 3.38], [4.23, 3.82, 2.0]], "Ti": [[9.28, 10.48, 3.35], [8.04, 8.33, 9.22], [0.22, 1.04, 0.96], [3.05, 1.21, 5.8], [9.58, 6.19, 0.78], [5.3, 1.5, 1.77], [2.72, 5.63, 8.02], [10.44, 10.46, 8.81], [5.53, 1.73, 7.66]]}}, "density": {"method": "The volume that VASP's r²SCAN gave after the learned potential's quench.", "known_error": "Against 31 measured amorphous metals it was 3% high on average, and its root-mean-square error in a change was 9%.", "g_per_cm3": 6.56}}